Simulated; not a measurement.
{"formula": "NbN", "space_group": "Fm-3m", "property": "relaxed structure and ground state", "method": {"name": "PBE", "program": "VASP 6.6.1", "in_general": "The crystal is relaxed with density functional theory in VASP, a plane-wave PAW code, using PBE, a GGA functional, with spin. DFT starts from a learned potential's guess (PET-MAD or PET-OMat) where that lies near the starting structure, and from the starting structure too where the guess goes far. A few collinear magnetic orders are tried wherever a moment survives, and the relaxation keeps the starting symmetry unless such an order lowers it. All this is at 0 K, for perfectly ordered crystals, without zero-point energy, spin–orbit coupling, a Hubbard U or long-range dispersion forces. VASP gives the energies, forces and stresses, and our own optimiser moves the atoms and the cell, with the stress corrected for the finite cutoff."}, "structure": {"cell": {"a": 4.421}, "sites": [["Nb", "4a", 0, 0, 0], ["N", "4b", 0.5, 0.5, 0.5]], "relaxed_in": "PBE", "starting_structure": "a measured one from the Crystallography Open Database", "before_relaxation": {"space_group": "Fm-3m", "cell": {"a": 4.382}, "sites": [["Nb", "4a", 0, 0, 0], ["N", "4b", 0.5, 0.5, 0.5]]}}, "values": {"volume_Å3_per_atom": 10.8, "density_g_per_cm3": 8.22, "formation_energy_eV_per_atom": -0.966, "band_gap_eV": 0.0, "magnetic_order": "none"}, "measured": ["Measured at an unlisted temperature: a = 4.382 Å (Yen et al., Journal of Applied Physics 38, 2268, 1967; COD 1539407). The relaxed volume is 2.7% larger."], "notes_on_the_results": {"notes": ["Relaxed NbN: space group Fm-3m, 2 atoms in the primitive cell, 10.80 Å³ per atom, 8.22 g/cm³", "Neighbours: Nb has 6 N at 2.21 Å and 12 Nb at 3.13 Å [NbN₆ octahedron]. N has 6 Nb at 2.21 Å.", "Formation energy: −0.966 eV per atom, from bcc Nb (space group Im-3m) and N₂ molecules.", "Magnetism: no moments. No lower state came from starting with parallel spins.", "Band gap (PBE): none, so it is a metal. The density of states at the Fermi level, averaged over about 0.1 eV, is 0.46 per eV per atom."]}, "run_times": {"this_calculation": ["VASP, PBE single point, 3 runs (2 atoms, light settings): from 6 s (12×12×12 k-mesh) to 17 s (12×12×12 k-mesh, spin-polarised) on 16 vCPUs, summing to 35 s.", "The learned potential PET-OMat, finite-difference Hessian to precondition DFT's relaxation (2 atoms): 10 s on 4 vCPUs (AMD EPYC).", "VASP, PBE relaxation, 2 runs (2 atoms): 9 s (13×13×13 k-mesh, 1 step) and 13 s (17×17×17 k-mesh, 2 steps) on 16 vCPUs.", "VASP, PBE single point with band energies (2 atoms, 2,000 k-points, bands at 177 k-points): 14 s on 16 vCPUs (AMD EPYC).", "Together these used 20 vCPU-minutes."]}}